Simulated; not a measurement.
{"formula": "CrFe3", "space_group": "Fm-3m", "property": "plasma frequency and Fermi velocity", "method": {"name": "r²SCAN", "program": "The DFT code and BoltzTraP2 26.3.1", "known_error": "In our tests on 28 metals, its plasma frequencies missed the measured ones by 13% in the median and were mostly too high, most of all in the magnets Fe and FeSn, at 1.7 and 2.6 times the measured."}, "notes": ["BoltzTraP2 interpolated the bands from 145 irreducible k-points. The sums over the Fermi surface are at 300 K, without spin–orbit coupling. The plasma frequency is Drude's, unscreened. All electrons are taken to have one mean free path λ, which isn't calculated. Correlations that make electrons heavier are left out.", "These are the figures of the magnetic order that is given, and can change much with that order.", "The remaining notes are on the crystal's structure and ground state.", "r²SCAN puts the magnetic metals Cr, Fe and Co too low in energy beside many of their compounds, so one that has been made can seem unstable, most of all where that element is among its competing phases.", "r²SCAN can give a metal moments that are too large, or that the real one lacks, and can choose the wrong order."], "caution": "The crystal's structure or ground state is in some doubt; see the notes after the results.", "structure": {"cell": {"a": 5.759}, "sites": [["Cr", "4a", 0, 0, 0], ["Fe", "4b", 0.5, 0.5, 0.5], ["Fe", "8c", 0.25, 0.25, 0.25]], "relaxed_in": "r²SCAN", "starting_structure": "a calculated one from the Open Quantum Materials Database"}, "values": {"plasma_frequency_eV": 4.06, "rms_fermi_velocity_1e5_m_per_s": 3.15, "resistivity_times_mean_free_path_1e-16_ohm_m2": 10.4, "spin_polarisation_of_current_percent": 61}, "ground_state": {"method": "r²SCAN", "program": "dft", "energy_above_hull_meV_per_atom": 140, "magnetic_order": "ferrimagnetic"}, "notes_on_the_results": {"notes": ["The mean plasma frequency is 3.64 eV for the majority spin and 1.80 eV for the minority spin, which add in squares. In these sums the two spins have 0.50 and 0.26 states per eV and atom, with root-mean-square velocities of 3.49 and 2.38 × 10⁵ m/s. With one relaxation time, the current's spin polarisation is 61%, in favour of the majority spin.", "The remaining notes are on the crystal's structure and ground state.", "Another structure of this formula, one from Alexandria in space group Cmmm, lies 20 meV per atom below the crystal."]}, "run_times": {"this_property": ["r²SCAN single point with band energies, 3 runs (4 atoms, 16×16×16 k-mesh, spin-polarised): from 24 s (bands at 320 k-points) to 29 s (bands at 145 k-points) on 4 vCPUs (Intel Xeon), summing to 82 s.", "BoltzTraP2, band interpolation and Boltzmann transport, 2 runs (4 atoms, 9 bands): 8 s (72 irreducible k-points) and 9 s (145 irreducible k-points) on 4 vCPUs (AMD EPYC).", "Together these used 6.6 vCPU-minutes."]}}